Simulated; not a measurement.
{"formula": "TiCo2", "space_group": "Fd-3m", "property": "core-level shift in X-ray photoemission", "of": {"line": "Co 2p", "reference": "CoTe₂, in space group 164"}, "method": {"name": "r²SCAN without spin–orbit coupling, with a core electron lifted to the Fermi level on one atom in a supercell of 48 atoms, and the valence electrons relaxed (ΔSCF). Our own script subtracts the reference crystal's result", "program": "VASP 6.6.1", "known_error": "Our only tests on magnets were ten lines of Fe, Co, Ni, NiO, Co₃Sn₂S₂, CuBi₂O₄ and VN (to which r²SCAN gives moments), of which divalent Cu's lay 1.5 eV below the measured one, and the others from 0.7 below to 0.4 above, while in ionic oxides without moments most lines were about 1 eV too high."}, "notes": ["A positive shift is a higher binding energy than the reference's. The initial-state part is from the level's depth in the ground state, and the screening part is positive where the hole is screened less well than in the reference. Satellites, vibrations and surfaces are left out.", "The level's depth is from the crystal's own cell, and the screening part from two runs of the supercell with the same settings, with the hole and without. There the hole's atom is a species of its own, and the others may have softer PAW files.", "The reference was calculated at its structure as relaxed in r²SCAN+rVV10.", "The remaining notes are on the crystal's structure and ground state.", "r²SCAN puts the magnetic metals Cr, Fe and Co too low in energy beside many of their compounds, so one that has been made can seem unstable, most of all where that element is among its competing phases.", "r²SCAN can give a metal moments that are too large, or that the real one lacks, and can choose the wrong order."], "structure": {"origin_choice": 2, "cell": {"a": 6.688}, "sites": [["Ti", "8a", 0.125, 0.125, 0.125], ["Co", "16d", 0.5, 0.5, 0.5]], "relaxed_in": "r²SCAN", "starting_structure": "a measured one from the Crystallography Open Database"}, "values": {"binding_energy_from_the_fermi_level_eV": 778.52, "binding_energy_shift_eV": 0.46, "initial_state_part_eV": 1.07, "screening_part_eV": -0.61, "counted_from": "the Fermi level", "reference_counted_from": "the Fermi level"}, "ground_state": {"method": "r²SCAN", "program": "our DFT code", "energy_above_hull_meV_per_atom": 48, "magnetic_order": "ferrimagnetic"}, "notes_on_the_results": {"notes": ["The spins were started in the crystal's ferrimagnetic order. The reference, CoTe₂, is calculated with no moments allowed, so any shift includes what the moments themselves do. The calculated moment on Co, if it is real, would split the line into a multiplet. That is left out, since the level is averaged over both spins, so a spectrum's tallest peak may lie elsewhere. The hole changes its atom's valence moment from 1.6 to 0.1 μB. A real line then has satellites, and this is the energy of its best screened part."]}, "run_times": {"this_property": ["VASP, r²SCAN ground state with its core levels, 2 runs: 1.9 min (3 atoms, 3,600 k-points) and 2.1 min (6 atoms, 11×11×11 k-mesh, spin-polarised) on 16 vCPUs.", "VASP, r²SCAN ΔSCF core-level binding energy from a ground state and a core-hole run, 2 runs: 18 min (54 atoms, 25 k-points) and 31 min (48 atoms, 4×4×4 k-mesh, spin-polarised) on 16 vCPUs (AMD EPYC).", "Together these used 14 vCPU-hours.", "Its runs, timed or not, include those on its reference."]}}